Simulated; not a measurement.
{"formula": "V3Au", "space_group": "Pm-3n", "property": "magnetic ordering temperature, exchange couplings and magnons", "method": {"name": "r²SCAN linear response, with a classical Monte Carlo", "program": "The DFT code and UppASD 6.0.2"}, "notes": ["The spins are turned slightly, with all the electrons free to relax, and the energy is mapped on E = −Σ J e·e over pairs of unit vectors, so a positive J favours parallel spins.", "The model leaves out anisotropy, which can hold a collinear order against a small gain.", "The Curie–Weiss temperature is much rougher than an ordering temperature, and can have the wrong sign where couplings compete.", "A coupling's neighbours are the number of such pairs that an atom of its first site has, on average.", "The values leave out spin–orbit coupling.", "The remaining notes are on the crystal's structure and ground state.", "r²SCAN can give a metal moments that are too large, or that the real one lacks, and can choose the wrong order."], "caution": "Some of these results are doubtful; see the notes after them.", "values": {"neel_temperature_K": null, "mean_field_temperature_K": null, "curie_weiss_temperature_K": 331, "model_keeps_the_order": false, "magnon_bandwidth_meV": null, "mean_spins_with_what_they_induce_μB": {"V": 1.51}, "chief_couplings": [{"pair": "V–V", "distance_Å": 2.44, "neighbours": 2, "spins": "opposed", "J_meV": -65.8}, {"pair": "V–V", "distance_Å": 2.99, "neighbours": 4, "spins": "opposed", "J_meV": 8.3}, {"pair": "V–V", "distance_Å": 2.99, "neighbours": 2, "spins": "parallel", "J_meV": -5.8}, {"pair": "V–V", "distance_Å": 2.99, "neighbours": 2, "spins": "parallel", "J_meV": 3.4}, {"pair": "V–V", "distance_Å": 4.57, "neighbours": 4, "spins": "parallel", "J_meV": 2.4}, {"pair": "V–V", "distance_Å": 4.57, "neighbours": 8, "spins": "half opposed", "J_meV": 1.5}, {"pair": "V–V", "distance_Å": 4.57, "neighbours": 4, "spins": "opposed", "J_meV": 0.3}, {"pair": "V–V", "distance_Å": 4.88, "neighbours": 2, "spins": "parallel", "J_meV": 8.5}, {"pair": "V–V", "distance_Å": 4.88, "neighbours": 4, "spins": "parallel", "J_meV": 2.8}, {"pair": "V–V", "distance_Å": 5.46, "neighbours": 8, "spins": "opposed", "J_meV": {"from": -0.4, "to": 8.9}}, {"pair": "V–V", "distance_Å": 7.53, "neighbours": 24, "spins": "half opposed", "J_meV": {"from": 0.4, "to": 3.0}}]}, "structure": {"cell": {"a": 4.884}, "sites": [["V", "6c", 0.25, 0, 0.5], ["Au", "2a", 0, 0, 0]], "relaxed_in": "r²SCAN", "starting_structure": "a calculated one from the Materials Project"}, "ground_state": {"method": "r²SCAN", "program": "dft", "energy_above_hull_meV_per_atom": 0, "magnetic_order": "antiferromagnetic"}, "notes_on_the_results": {"notes": ["In this calculation it is a metal.", "All of one atom's couplings add up to: V +111 meV. In such a sum each counts as positive where it favours this order. The model fades them out between 12 and 24 Å, and each sum is of the faded ones, though the chief couplings are given whole. Pairs that the crystal's symmetry relates have different couplings in this order, which no Heisenberg model on a rigid lattice would give. One cause may be that the order strains the cell, so that the pairs' lengths differ from those listed by up to 0.03 Å. The couplings are therefore averaged, and then add up to: V +146 meV. In the model, parallel spins lie 30 meV per spin above this order, with the structure held.", "Cooled in UppASD, the model ends in a spiral or canted state, 13 meV per spin below this order. That gain is 15.1% of the cooled state's energy. In that state the V–V pairs at 4.88 Å that are parallel in this order have a mean cosine of −0.33, and the V–V pairs at 5.46 Å that are opposed in this order have a mean cosine of +1.00. That is for the averaged couplings. With those that were calculated, a small turn lowers this order's energy markedly, so a canted state or another order may lie lower.", "In a classical Monte Carlo (UppASD) the cooled state orders at 341 K, against 667 K in mean field. Since that state isn't the collinear order that was calculated, neither of its temperatures is given as a value. Couplings from small turns may not hold so far from the calculated order, so they suggest only that turning some spins would lower it.", "The response is on a k-mesh of 686 points, with a smearing of 0.1 eV.", "A metal's distant couplings converge slowly. In our test on 142 metals of up to 16 atoms, by the force theorem, a k-mesh 1.5 times as fine, with the couplings faded out by 36 Å, changed the mean-field temperature by a median 1%. It changed those stiffnesses and magnon speeds that we would give as values by a median 3%, and one in ten by over 14%, and it reversed the order's stability against small turns in 9 of the metals.", "The remaining notes are on the crystal's structure and ground state.", "In its magnetic order, a distortion strains the crystal by up to 0.6%, which is averaged out in the structure that is given."]}, "run_times": {"this_property": ["r²SCAN single point (8 atoms, 128 k-points, spin-polarised, light settings): 40 s on 4 vCPUs (Intel Xeon).", "r²SCAN single point with exchange couplings (8 atoms, 686 k-points, spin-polarised): 47 min on 8 vCPUs (Intel Xeon).", "UppASD, classical Heisenberg Monte Carlo temperature scan with the model's ground state (6 spins and 8,874 couplings per cell, supercells of some thousands of spins): 15 min on 4 vCPUs (AMD EPYC).", "Together these used 7.3 vCPU-hours."]}}